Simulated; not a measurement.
{"formula": "Bi3(TeO6)(BO3)", "space_group": "P6_3", "property": "relaxed structure and ground state", "method": {"name": "PBE+D3", "program": "dft", "in_general": "The crystal is relaxed with density functional theory in a plane-wave PAW code, using PBE+D3, with spin. That is PBE, a GGA functional, with the D3(BJ) correction for dispersion forces. DFT starts from a learned potential's guess (PET-MAD or PET-OMat) where that lies near the starting structure, and from the starting structure too where the guess goes far. A few collinear magnetic orders are tried wherever a moment survives, and the relaxation keeps the starting symmetry unless such an order lowers it. All this is at 0 K, for perfectly ordered crystals, without zero-point energy, spin–orbit coupling or a Hubbard U.", "caveats": ["Spin–orbit coupling, which is left out, may narrow this gap. In our tests on 266 insulators with bismuth, pooled over methods from PBE and r²SCAN to hybrids and G₀W₀, it took 0.45 eV off the gap in the median, and up to 1.7."]}, "structure": {"cell": {"a": 8.87, "c": 5.801}, "sites": [["Bi", "6c", 0.0516, 0.3475, 0], ["B", "2a", 0, 0, 0.1882], ["Te", "2b", "1/3", "2/3", 0.53], ["O", "6c", 0.0771, 0.1793, 0.6817], ["O", "6c", 0.1257, 0.5869, 0.7256], ["O", "6c", 0.2137, 0.7532, 0.3368]], "relaxed_in": "PBE+D3", "starting_structure": "a measured one from the Crystallography Open Database", "before_relaxation": {"space_group": "P6_3", "cell": {"a": 8.751, "c": 5.898}, "sites": [["Bi", "6c", 0.0479, 0.3462, 0], ["B", "2a", 0, 0, 0.1819], ["Te", "2b", "1/3", "2/3", 0.5256], ["O", "6c", 0.0804, 0.1813, 0.6736], ["O", "6c", 0.126, 0.5853, 0.7111], ["O", "6c", 0.2135, 0.7536, 0.339]]}}, "values": {"volume_Å3_per_atom": 14.12, "density_g_per_cm3": 7.64, "formation_energy_eV_per_atom": -1.495, "band_gap_eV": 2.67, "least_direct_gap_eV": 2.86, "magnetic_order": "none"}, "measured": ["Measured at an unlisted temperature: a = 8.751 Å and c = 5.898 Å (Xia et al., Journal of the American Chemical Society, 2016; COD 4125285). The relaxed volume is 1.1% larger. In the measured cell, the relaxed fractional coordinates put every atom within 0.06 Å of its measured place."], "notes_on_the_results": {"notes": ["Relaxed Bi₃(TeO₆)(BO₃): space group P6_3, 28 atoms in the primitive cell, 14.12 Å³ per atom, 7.64 g/cm³", "Neighbours: Bi has 6 O at 2.27 to 2.47 Å. B has 3 O at 1.38 Å. Te has 6 O (3 at 1.95 and 3 at 1.97 Å) [TeO₆ octahedron, angles 83 to 98°]. O1 has 1 B at 1.38 Å and 2 Bi at 2.33 and 2.45 Å. O2 has 1 Te at 1.97 Å and 2 Bi at 2.33 and 2.47 Å. O3 has 1 Te at 1.95 Å and 2 Bi at 2.27 and 2.47 Å.", "Formation energy: −1.495 eV per atom, from rhombohedral Bi (space group R-3m), α-rhombohedral B (space group R-3m), trigonal Te (space group P3_121) and O₂ molecules.", "Magnetism: no moments survive from a start with parallel spins.", "Band gap (PBE+D3): 2.67 eV, indirect, from a point near k = (0, 0, 0.15) to a point near k = (0, 0, 0.38). At their nearest, the two edges' k-points lie 0.25 Å⁻¹ apart. The least direct gap is 2.86 eV, at a point near k = (0, 0, 0.29). Spin–orbit coupling, which is left out, may narrow this gap. In our tests on 266 insulators with bismuth, pooled over methods from PBE and r²SCAN to hybrids and G₀W₀, it took 0.45 eV off the gap in the median, and up to 1.7. Here k is in the reciprocal axes of the conventional cell."]}, "run_times": {"this_calculation": ["PBE+D3 single point, 2 runs (28 atoms): 77 s (36 k-points, spin-polarised) and 84 s (175 k-points) on 4 vCPUs (Intel Xeon).", "PBE+D3 relaxation (28 atoms, 36 k-points, 6 steps): 82 s on 4 vCPUs (Intel Xeon).", "PBE+D3 single point with band energies (28 atoms, 36 k-points, bands at 54 k-points): 17 s on 16 vCPUs (Intel Xeon).", "PBE+D3 single point with band energies (28 atoms, 36 k-points, bands at 18 k-points): 27 s on 4 vCPUs (Intel Xeon).", "s-dftd3, D3 dispersion energies at several volumes (28 atoms): 2 s on 4 vCPUs (AMD EPYC).", "Together these used 23 vCPU-minutes."]}}